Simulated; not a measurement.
{"material": "amorphous Si₅₅La₃₆Mg₉ oxide", "nominal_atomic_percent": {"La": 13.19, "Mg": 3.3, "O": 63.37, "Si": 20.15}, "how_its_cells_were_made": "The learned potential PET-MAD-S 1.6 cooled 6 melts of about 99 atoms (starting temperature 3800 to 4300 K) at 84 to 94 K/ps, with its pressure corrected to DFT's, to 45% of their starting temperature, and then to 300 K in a few ps. VASP, in r²SCAN+rVV10 without spin, then relaxed each glass's atoms and volume at 0 K. Springs kept the hot anions from pairing. So fast a quench leaves more disorder than a real glass has, and the composition may really crystallise or unmix.", "cells": 6, "density": {"method": "The volume that VASP's r²SCAN+rVV10 gave after the learned potential's quench.", "known_error": "It was 4% from the measured density (root mean square) in 45 oxide glasses and dense films.", "g_per_cm3": 4.13}, "thermal_conductivity": {"method": "Calculated by the harmonic theory of Allen and Feldman, in r²SCAN+rVV10 without spin, by our plane-wave PAW DFT code. That relaxed each cell's atoms again at its volume, to 0.003 eV/Å, and found its force constants by perturbation theory, at 500 eV and Γ. They were interpolated to 4×4×4 wavevectors, with the long-ranged forces of the Born charges. A mode's diffusivity sums its couplings to the others by the heat flux, and we gave that sum's delta function a Gaussian's standard deviation of 1.2 to 1.3 meV, which is four spacings of the lower half of the modes. The modes have Bose–Einstein statistics, and the structure is frozen at every temperature. Anharmonicity, the long free paths of sound waves, any electrons' heat and a film's interfaces are left out.", "known_error": "It usually reads low, and it failed its check on films. For about 55 bulk oxide glasses at room temperature, it gave a median 0.8 of the measured value, and 0.65 to 1.1 for eight in ten. About a quarter of those were measured as diffusivities, which we multiplied by our own heat capacities. For 19 oxide and nitride films the median was 0.8 too, but that range was 0.5 to 1.6, and it predicted the changes between one laboratory's films no better than assuming none. In–Zn and In–Ga–Zn oxides read 0.45 to 0.75, and no oxide of Hf or Zr could be checked. Other temperatures are nearly unchecked, and the cold values can be much lower still, as Si₃N₄'s was at 100 K.", "numerical_tests": "In tests on three to fourteen oxide cells each, other k-points, a higher cutoff or HSE06 moved the value at 300 K by under 2%. Twice the atoms moved Al₂O₃'s by 2%, and SiO₂'s by −1 ± 8%. VASP's force constants, with our own sum, agreed within 3% in two cells.", "cautions": ["Some of these results are doubtful; see the notes after them."], "at_300_k_w_per_m_k": 0.648, "its_standard_error_over_the_cells": 0.01, "by_cell_at_300_k_w_per_m_k": {"1": 0.677, "2": 0.679, "3": 0.627, "4": 0.661, "5": 0.616, "6": 0.631}, "thermal_diffusivity_at_300_k_mm2_per_s": 0.321, "by_temperature_w_per_m_k": {"100 K": 0.358, "150 K": 0.474, "200 K": 0.552, "250 K": 0.608, "300 K": 0.648, "400 K": 0.703, "500 K": 0.736, "600 K": 0.758}, "notes_on_the_results": {"cautions": ["In cells 3, 4 and 6, some interpolated modes away from Γ are imaginary, and are left out."]}}, "minimum_thermal_conductivity": {"method": "Cahill and Pohl's formula, for comparison, with the speeds of sound from Voigt's averages of VASP's r²SCAN+rVV10 elastic constants. For those a learned potential proposed how the ions follow a strain.", "known_error": "For about 75 oxides and nitrides, the value at 300 K was a median 1.0 times the measured one, and 0.7 to 1.6 for eight in ten. Such cells' Young's moduli average about a fifth under the measured ones, so the speeds are probably a tenth low.", "longitudinal_and_transverse_speeds_km_per_s": [5.04, 2.61], "at_300_k_w_per_m_k": 0.88, "at_high_temperature_w_per_m_k": 0.98}, "thermodynamics": {"method": "Our harmonic sums over the same r²SCAN+rVV10 modes of our DFT code, at constant volume.", "known_error": "They weren't checked against measurements. They leave out anharmonicity, expansion, the glass transition and the configurational entropy.", "heat_capacity_j_per_g_k": {"100 K": 0.209, "150 K": 0.306, "200 K": 0.382, "250 K": 0.442, "300 K": 0.489, "400 K": 0.558, "500 K": 0.602, "600 K": 0.631}, "vibrational_entropy_at_300_k_j_per_k_and_mole_of_atoms": 18.4, "zero_point_energy_mev_per_atom": 83.9}, "vibrations": {"method": "Our sums over the same harmonic r²SCAN+rVV10 modes and Allen–Feldman diffusivities of our DFT code, with the cells pooled. A participation ratio is 1 where all atoms share a mode's energy equally.", "known_error": "They weren't checked against measurements. In four cells of various glasses, VASP's wavenumbers agreed within about 5 cm⁻¹ (root mean square). So small a cell describes the lowest band poorly, and overstates a localised mode's participation ratio.", "columns": ["per cent of the modes", "their mean diffusivity in mm²/s", "per cent of the conductivity at 300 K", "their mean participation ratio at Γ", "per cent of the infrared intensity at Γ, by the Born charges of every cell"], "by_wavenumber_per_cm": {"0 to 100": [9.4, 0.595, 25.3, 0.21, 1.1], "100 to 200": [17.1, 0.377, 28.2, 0.36, 6.6], "200 to 300": [14.7, 0.283, 16.9, 0.4, 8.4], "300 to 400": [12.1, 0.264, 11.6, 0.35, 6.9], "400 to 500": [11.9, 0.264, 9.9, 0.4, 12.1], "500 to 600": [7.8, 0.215, 4.6, 0.34, 6.2], "600 to 700": [3.3, 0.081, 0.6, 0.18, 2.3], "700 to 800": [3.1, 0.051, 0.3, 0.14, 3.0], "800 to 900": [4.4, 0.053, 0.3, 0.09, 10.4], "900 to 1000": [8.8, 0.155, 1.4, 0.18, 25.3], "1000 to 1100": [5.7, 0.216, 0.9, 0.14, 13.1], "1100 to 1200": [1.6, 0.154, 0.1, 0.06, 4.3], "1200 to 1300": [0.1, 0.019, 0.0, 0.02, 0.3]}}, "dielectric_response": {"method": "Perturbation theory in r²SCAN+rVV10 by our DFT code, on a shifted 2×2×2 mesh, with the ions' part from the harmonic modes at Γ. One soft mode can dominate that part in a cell, so these are medians over every cell.", "known_error": "These weren't themselves checked against measurements. In 356 oxide cells both constants were a median 2% above those of a method in VASP, whose static constant erred by about 25% against measured oxides. That one was 1.6 to 1.8 times too high for five of nine films with much La or Zr, and only 0.4 to 0.6 of the four highest measured constants, those of Nb₂O₅, SrTa₂O₆, LaLuO₃ and a bismuth borate.", "electronic_dielectric_constant": 3.02, "static_dielectric_constant": 12.1, "mean_born_charges_e": {"La": 3.96, "Mg": 2.1, "O": -1.94, "Si": 3.2}}, "run_times": ["r²SCAN+rVV10 relaxation, perturbation theory with a field and Allen–Feldman sums in our DFT code, 6 runs (96 to 101 atoms): 425 to 563 s each on 16 vCPUs (AMD EPYC)."]}